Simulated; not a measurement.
{"property": "core-level binding energies and their shifts (XPS)", "surface": "bare TiN(100)", "species": "H2O (water), adsorbed whole. Its O is bonded to 1 Ti of the surface.", "structure_from": "r²SCAN+rVV10 in our DFT code relaxed it, after a search with a learned potential. It's the lowest structure found in which the adsorbate stays whole, and its reactions, which may lead lower, weren't searched for. In that functional it lies at -0.72 eV from the clean slab and the free adsorbate.", "series": ["Core levels after adsorption of the hydrides of C, N, O and F on bare TiN(100), changing the element", "Core levels after adsorption of the hydrides of group 16 on bare TiN(100), changing the element", "Core levels after adsorption of water and the alcohols, ROH, on bare TiN(100), changing the group R", "Core levels after adsorption of OHx on bare TiN(100), changing the number of H", "Core levels after adsorption of oxidants on bare TiN(100), changing the oxidant", "Core levels after adsorption of H2O on the bare (100) faces of cubic nitrides and carbides, changing the compound", "Core levels after adsorption of H2O on the metals, nitrides and oxides that meet in selective deposition, changing the surface"], "slab": "The slab was cut from the bulk crystal, with 4 atomic layers. The lowest 2 are held at the bulk's places. Here its cell has 52 Ti, 52 N, O and 2 H in all, on 1.16 nm², which makes 0.86 of the added species per nm².", "definition": "A binding energy is the energy that takes one electron out of that atom's core shell, with the other electrons relaxed and the nuclei held, as in the main line of an X-ray photoelectron spectrum (XPS). It counts from the Fermi level. For a shift from a gas, the clean face's work function is added. A shift is this line less the other, so that a positive one is a higher binding energy. Its initial-state part is the change in the depth of the shell's Kohn–Sham level without a hole, and its final-state part is the rest, which is negative where the hole is better screened. Satellites, multiplets and vibrations are left out.", "method": "Plane-wave PAW DFT in VASP 6.6.1, in r²SCAN, RPBE and PBEsol, all on that one structure, with a cutoff of 450 eV, real-space projectors, Gaussian smearing of 0.15 eV, a Γ-centred 3×3 mesh, and the Coulomb kernel cut off across the vacuum. The PAW files are Ti_sv, N_GW, O and H. Each energy is the difference of two self-consistent total energies, with and without the hole (ΔSCF). The hole is spherical and has no spin, and the rest of the core is frozen. The runs have no spin. The electron goes to the Fermi level. Our own classical correction, for a charge and its mirror image with the calculated dipole, takes out the repulsion of the hole's periodic images. Charges are Bader's, from critic2, and count the hole's own. They're only a rough guide to a shift, since a hole makes its atom's basin swell, and the border between two atoms of one element moves easily. So a species' gain of Bader electrons overstates what the hole draws from the slab, most of all where its atom is bonded to the surface. A bond here is a distance within about 0.4 Å of the sum of two covalent radii.", "scale": "The calculation gives only differences, so each functional is made to match one measured line of each element, which no shift depends on: O 1s at 539.9 eV in H2O gas (as given by Ozaki et al., 2016); Ti 2p3/2 at 453.8 eV from the Fermi level in titanium (as given by the X-Ray Data Booklet); N 1s at 405.52 eV in NH3 gas (as given by Jana and Herbert, 2023).", "known_errors": "Our lab check was on faces of metals, clean and with atoms or small molecules. r²SCAN missed 19 measured shifts of the substrate's own top atoms by 0.07 eV on average, or 20% of their mean size (RPBE by 0.06 eV and PBEsol by 0.06 eV), and by 0.1 at most, and had the right sign in 15 of the 15 of 0.2 eV or more. It missed 34 binding energies by 0.20 eV on average, or 0.05% (RPBE by 0.26 eV and PBEsol by 0.27 eV), and by 0.7 at most. In a change of those from one species or surface to another it missed by 0.29 eV, or 23% of the changes' mean size. That met our own marks. It had no case like this one, with such a species on this sort of substrate, so these values' errors may be larger. The scale of Ti is set in a metallic crystal, and carries over to other materials less well. On such scales r²SCAN's binding energies of gases were off from measurements by -0.1 to +0.1 eV for Sn, -1.2 to -0.3 eV for Ti, -1.1 to -0.3 eV for Cr, +0.3 to +0.4 eV for Fe and +0.2 to +0.9 eV for Co (at most 0.3%), and no other element was tested. A distance between such a line and another element's has that error too, and shifts between like compounds should be surer. On the molecules by which we chose the PAW files, r²SCAN's shifts differed on average from those of all-electron PySCF, whose whole core relaxes, by 0.03 eV for O (2%; 8 molecules; 0.05 eV in the final-state part alone), 0.09 eV for Ti (3%; 3 molecules; 0.10 eV in the final-state part alone) and 0.04 eV for N (1%; 8 molecules; 0.02 eV in the final-state part alone). In tests on Al, Cu or Ru, a line moved by 0.02 eV on average and 0.07 at most with the holes twice as far apart, at the same coverage (6 holes, in PBEsol); by 0.01 eV on average and 0.02 at most with a finer k-mesh (6 holes, in PBEsol); by 0.04 eV on average and 0.14 at most with a cutoff of 600 eV and exact projectors (6 holes, in r²SCAN). At the top of a tall species the holes' distance moved one by 0.11 eV. No thicker slab of a metal was tested. No shift of a surface species from a free molecule was checked against measurements, and such a one also has the error of the face's vacuum level. The lines are for this coverage, and include the field of the species in the other cells. In three PBEsol tests outside metals, a quarter of the coverage moved a line by 0.14 to 0.37 eV, or 14 to 27% of the species' change to the vacuum level. A line also depends on its structure: bonds 0.02 Å shorter moved one molecule's Hf 4f by 0.22 eV.", "substrate": {"about": "Its own lines are of a hole in a supercell of 128 atoms of the bulk crystal, at the slab's calculated lattice. The scales' crystals have lattices of their own, so even a pure metal's line can differ a little from the one that sets its scale.", "binding_energy_eV": {"Ti 2p3/2": {"r²SCAN": 454.73, "RPBE": 454.75, "PBEsol": 454.76}, "N 1s": {"r²SCAN": 397.22, "RPBE": 397.22, "PBEsol": 397.43}}, "clean_face's_work_function_eV": {"r²SCAN": 2.71, "RPBE": 2.63, "PBEsol": 2.91}, "work_function_with_the_species_in_r²SCAN_eV": 2.57}, "lines": [{"line": "O 1s", "atom": "O1", "which_is": "O in H2O, bonded to 2 H, and to Ti of the surface", "atoms_like_it_with_itself": 1, "bond_lengths_ang": {"H": [0.97, 0.97], "surface Ti": [2.29]}, "height_over_the_clean_face's_outermost_heavy_atom_ang": 2.2, "binding_energy_eV": {"r²SCAN": 534.26, "RPBE": 534.08, "PBEsol": 534.08}, "shifts": [{"from": "free H2O's O bonded to 2 H", "eV": {"r²SCAN": -2.93, "RPBE": -3.19, "PBEsol": -2.91}, "initial-state_part_in_r²SCAN_eV": 1.08, "final-state_part_in_r²SCAN_eV": -4.01}], "in_r²SCAN": {"bader_charge_without_and_with_the_hole_e": [-1.31, null], "species'_gain_of_bader_electrons_with_the_hole": 0.83, "correction_for_the_hole's_images_already_included_eV": 0.0}}, {"line": "Ti 2p3/2", "atom": "Ti2", "which_is": "surface Ti bonded to 5 N, and to O of the species", "atoms_like_it_with_itself": 1, "bond_lengths_ang": {"N": [2.05, 2.11, 2.11, 2.14, 2.14], "species O": [2.29]}, "height_over_the_clean_face's_outermost_heavy_atom_ang": -0.1, "binding_energy_eV": {"r²SCAN": 454.87, "RPBE": 454.86, "PBEsol": 454.87}, "shifts": [{"from": "the substrate's own line", "eV": {"r²SCAN": 0.14, "RPBE": 0.11, "PBEsol": 0.11}, "initial-state_part_in_r²SCAN_eV": 0.23, "final-state_part_in_r²SCAN_eV": -0.09}], "in_r²SCAN": {"bader_charge_without_and_with_the_hole_e": [1.86, 1.49], "correction_for_the_hole's_images_already_included_eV": 0.0}}], "agreement_of_the_functionals": {"shifts_whose_sign_they_agree_on": 2, "shifts_whose_sign_they_disagree_on": 0, "their_mean_span": "0.16 eV, or 10% of the shifts' mean size"}, "clean_face's_top_atoms'_binding_energies_in_r²SCAN_eV": ["Ti bonded to 5 N, 0.2 Å deep: 454.80", "Ti bonded to 6 N, 2.2 Å deep: 454.55"], "structure": {"about": "In Å, with z along the outward normal. The atoms with lines are numbered, and the rest of the species and the slab's nearest atoms follow.", "cell_ang": [[10.77, 0.0, 0.0], [0.0, 10.77, 0.0], [0.0, 0.0, 19.0]], "atoms": ["O1 0.00 0.00 0.00", "Ti2 -0.12 -0.17 -2.28", "H -0.31 0.92 0.05", "H 0.96 0.07 0.05", "N -0.11 -0.16 -4.33", "N 0.31 -2.24 -2.20", "N -2.19 -0.57 -2.20", "N -0.53 1.93 -2.18", "N 1.98 0.26 -2.18", "Ti -2.16 -0.57 -4.35", "Ti 0.31 -2.21 -4.35", "Ti -0.52 1.90 -4.34", "Ti 1.95 0.26 -4.34", "Ti -1.76 -2.65 -2.34", "Ti -2.60 1.50 -2.35", "Ti 2.38 -1.82 -2.35", "Ti 1.56 2.34 -2.35"]}, "run_times": ["the ground state of a slab in VASP, in PBEsol and then RPBE and then r²SCAN (107 atoms): 2,212 s on 16 vCPUs (AMD EPYC).", "a core hole of a slab in VASP, in PBEsol and then RPBE and then r²SCAN, 2 runs (107 atoms): 1,715 to 2,588 s each on 16 vCPUs (AMD EPYC, Intel Xeon)."]}